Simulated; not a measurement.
{"formula": "Ba2Nb5O9", "space_group": "P4/mmm", "property": "pair of antisites", "of": {"defect": "Ba and Nb on each other's sites", "charge": 0}, "method": {"name": "r²SCAN supercell, relaxed in a fixed cell", "program": "dft", "known_error": "It wasn't checked against measurement; in seven tests a larger cell changed it by up to 0.34 eV, and may change it by more where the two atoms aren't neighbours or leave their sites."}, "notes": ["Two nearby atoms of unlike elements, from among Ba and Nb, were exchanged in a supercell of 80 atoms that repeats every 9.3 Å, and all atoms were relaxed in the fixed cell.", "An element's sites are numbered in the order in which the structure lists them."], "values": {"energy_to_exchange_two_nearby_atoms_eV": 7.74}, "structure": {"cell": {"a": 4.179, "c": 12.246}, "sites": [["Ba", "2g", 0, 0, 0.1682], ["Nb", "1c", 0.5, 0.5, 0], ["Nb", "2e", 0, 0.5, 0.5], ["Nb", "2h", 0.5, 0.5, 0.337], ["O", "1b", 0, 0, 0.5], ["O", "2f", 0, 0.5, 0], ["O", "2h", 0.5, 0.5, 0.1607], ["O", "4i", 0, 0.5, 0.3273]], "relaxed_in": "r²SCAN", "starting_structure": "a measured one from the Crystallography Open Database"}, "ground_state": {"method": "r²SCAN", "program": "dft", "energy_above_hull_meV_per_atom": 0, "magnetic_order": "none"}, "notes_on_the_results": {"notes": ["The cheapest pair is Ba–Nb1 (3.60 Å), whose exchange takes 7.74 eV.", "The mean distance to the atoms that were nearest to each site goes from 2.92 to 2.88 Å with Nb on Ba's site and from 2.05 to 2.46 Å with Ba on Nb1's site. The distances that shorten by 0.4 Å or more, to under 3.6 Å, are 1 Nb–O from 2.96 to 1.79 Å, 3 Nb–O from 2.92 to 2.11 Å, 2 Nb–Nb from 3.61 to 3.03 Å, 1 Ba–Nb from 4.18 to 3.59 Å, 1 Nb–O from 2.86 to 2.42 Å, 1 Nb–O from 4.70 to 3.57 Å and 8 more, which may include new bonds. Besides, 1 Nb and 2 O move by 0.7 to 1.8 Å.", "The exchanged atoms' moments: Nb +0.3 μB, against +0.0 on its own site. Each is counted in a sphere whose size follows the atom's shortest bond, so part of a change can come from that. It has a moment of 1.01 μB.", "A learned potential (PET-OMat) gave DFT its first guess. It also pushed the atoms around this pair to look for other minima, and the lowest that it reached in that way led DFT to the form that counts. Also relaxed: Ba–Nb1 (3.60 Å) from its first guess, 0.61 eV higher. Further pairs were relaxed only with that potential, which puts Ba–Nb3 (3.61 Å) and Ba–Nb2 (4.57 Å) higher, though it can misrank them."]}, "run_times": {"this_property": ["The learned potential PET-OMat, relaxations of a supercell with an antisite pair (80 atoms, 3 defect positions): 77 s on 16 vCPUs (Intel Xeon).", "r²SCAN relaxation in a fixed cell, 4 runs (80 atoms, 18 k-points): from 5.4 min (4 steps) to 35 min (15 steps) on 16 vCPUs, summing to 80 min.", "r²SCAN single point, 4 runs: from 27 s (16 atoms, 720 k-points) to 6.5 min (80 atoms, 18 k-points, spin-polarised) on 16 vCPUs (AMD EPYC), summing to 16 min.", "r²SCAN single point (16 atoms, 90 k-points): 21 s on 4 vCPUs (AMD EPYC).", "r²SCAN single point (80 atoms, 144 k-points, spin-polarised): 24 min on 32 vCPUs (AMD EPYC).", "Together these used 39 vCPU-hours.", "Its runs, timed or not, include those on the perfect crystal."]}}